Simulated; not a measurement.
{"formula": "Bi6SiTe10", "space_group": "R-3m", "property": "point defect", "of": {"defect": "Te vacancy", "site": ["Te", "6c", 0, 0, 0.181]}, "method": {"name": "HSE06 supercell at one k-point, with the atoms held where r²SCAN+rVV10 left them after a search in PBEsol, and corrected for its size", "program": "VASP 6.6.1, with our DFT code for the band gap and the permittivities, and pydefect 0.10.1 for the correction", "known_error": "Seven anion vacancies' levels were 0.5 eV from measured ones on average."}, "notes": ["The remaining notes are on the crystal's structure and ground state.", "Without spin–orbit coupling, the gap in r²SCAN+rVV10 of a compound of Pb, Bi or Po can be far wider than the real one, as it is in PbTe and Bi₂Te₃.", "With spin–orbit coupling a gap in r²SCAN+rVV10 is usually too narrow, so it needn't be nearer the real one than the gap without."], "caution": "Some of these results are doubtful; see the notes after them.", "values": {"stable_charges": null, "transition_levels": null}, "structure": {"cell": {"a": 4.353, "c": 104.715}, "sites": [["Bi", "6c", 0, 0, 0.2368], ["Bi", "6c", 0, 0, 0.2984], ["Bi", "6c", 0, 0, 0.4692], ["Si", "3a", 0, 0, 0], ["Te", "6c", 0, 0, 0.0515], ["Te", "6c", 0, 0, 0.1162], ["Te", "6c", 0, 0, 0.181], ["Te", "6c", 0, 0, 0.3482], ["Te", "6c", 0, 0, 0.4133]], "relaxed_in": "r²SCAN+rVV10", "starting_structure": "a guess, made by putting other elements into another crystal's structure, and relaxing or resizing it with learned potentials"}, "ground_state": {"method": "r²SCAN+rVV10", "program": "our DFT code", "energy_above_hull_meV_per_atom": 53, "magnetic_order": "none"}, "notes_on_the_results": {"notes": ["By its imaginary polar vibration the perfect crystal would distort at 0 K, and these numbers are for the undistorted form.", "Charges from +2 to −2 were calculated, in a supercell of 68 atoms whose images lie 8.7 Å apart. There, at one mean-value k-point, away from Γ, VASP relaxed 17 defect structures with PBEsol, and then, with r²SCAN+rVV10, the best at each charge that the defect held. A relaxation stops, often at its first step in the second functional, once it is predicted to gain under 4 meV more in the first or 8 meV in the second, and that gain is counted. One that runs out of steps may have up to 50 meV left. The size correction (after Kumagai and Oba) uses a static permittivity taken as 27 to over 200 by axis. In our DFT code's perturbation theory with r²SCAN a polar vibration is imaginary, at 36i cm⁻¹, so the crystal has no static permittivity of its own, and that vibration is taken as real and very soft. Of three sites it is on the one that is lowest at a charge of 0, by 0.05 and 0.72 eV in PBEsol. Its other charges were started only there, and on another site its levels may differ. Of the five sites that Te has, only three were calculated.", "VASP then ran HSE06 on four of the defect's structures and on the perfect cell, with the atoms held. Those are the states that were stable in r²SCAN or might become so, and the hybrid hasn't tested any other charge. The valence-band top is the perfect cell's highest level, moved by r²SCAN's step from its k-point to the true top, and the gap of 0.9 eV is HSE06's by our DFT code. Spin–orbit coupling is left out, and may narrow that gap by up to about 1 eV.", "Its levels in HSE06 aren't settled, since not every run finished soundly.", "Counting from the valence-band top, the study from r²SCAN+rVV10's energies, in the same gap, has (+2/+1) at 0.19 eV; (+1/0) at 0.21 eV; (0/−2) unsettled at 0.75 eV.", "These further numbers aren't settled. By HSE06's own states, at +1, 0 and −2, (+1/0) lies 0.15 eV above the valence-band top, and (0/−2) lies 0.10 eV below the conduction-band bottom.", "The remaining notes are on the crystal's structure and ground state.", "Spin–orbit coupling takes the ground state's density of states at the Fermi level from 0.00 to 0.02 per eV per atom."]}, "run_times": {"this_property": ["Our DFT code, r²SCAN single point, 2 runs (17 atoms): 22 s (49 k-points) and 29 s (100 k-points) on 4 vCPUs (AMD EPYC).", "Our DFT code, r²SCAN single point with band energies (17 atoms, 49 k-points, bands at 35 k-points): 15 s on 16 vCPUs (AMD EPYC).", "Our DFT code, r²SCAN single point with band energies (17 atoms, 49 k-points, bands at 3 k-points): 21 s on 4 vCPUs (AMD EPYC).", "Our DFT code, HSE06 single point with band energies (17 atoms, 49 k-points, bands at 5 k-points): 4.1 min on 32 vCPUs (AMD EPYC).", "Our DFT code, r²SCAN single point with band energies (17 atoms, 49 k-points, bands at 4 k-points): 20 s on 4 vCPUs (AMD EPYC).", "Our DFT code, r²SCAN DFPT Γ-point phonons, permittivity and Born charges with their ground state (17 atoms, 100 k-points, 675-point k-mesh for the density and further k-points of its own for the field's response): 7.9 min on 16 vCPUs (AMD EPYC).", "Our DFT code, r²SCAN DFPT Γ-point phonons with their ground state (17 atoms, 361 k-points): 9.5 min on 16 vCPUs (AMD EPYC).", "pydefect, finite-size charge corrections, 18 runs: 2 to 4 s each on 4 vCPUs, summing to 64 s.", "Its runs, timed or not, include those on the perfect crystal, and the semilocal search for the defect's structures."]}}